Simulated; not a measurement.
{"formula": "Ca3Pd", "space_group": "Pnma", "property": "phonon spectrum", "method": {"name": "harmonic phonons by finite displacements in r²SCAN", "program": "The DFT code for the forces and phonopy 4.13 for the interpolation, with our own scripts for the force constants and sums", "known_error": "In our tests on crystals that r²SCAN makes metals without moments, the entropy at 298 K was typically 2% from the measured one and at worst 13% too low (13 crystals), the highest optical frequency at Γ, without any longitudinal shift, typically 4% and at worst 14% (14), and the zone's boundary wasn't tested."}, "notes": ["The force constants are from frozen waves at 8 distinct wavevectors, on a superlattice that is at least 13 Å across. The softest waves were calculated again with more k-points.", "The electrons are smeared by 0.15 eV, which weakens any anomaly that comes from the Fermi surface.", "The sums over the modes are given whether or not the crystal survives to each temperature, and leave out anharmonicity, thermal expansion and the electrons' part.", "The k-points can move a metal's low modes far: in our tests a denser mesh raised one by half in one metal, and made a large imaginary one real in another.", "An instability that the Fermi surface causes between the calculated wavevectors could be missed, as could a weak one to a uniform strain.", "The Debye temperature is that of a Debye spectrum with the same mean frequency, and can lie far from the usual one, which rests on the sound waves.", "The dispersion's lines are in the reciprocal axes of the conventional cell, and run from Γ up to the wave that doubles the primitive cell. A point with * is interpolated, which is least sure for the lowest branches, and can make a real mode imaginary.", "Wavevectors q are in the reciprocal axes of the conventional cell."], "structure": {"cell": {"a": 7.716, "b": 9.801, "c": 6.662}, "sites": [["Ca", "4c", 0.0426, 0.25, 0.1456], ["Ca", "8d", 0.1698, 0.0676, 0.6654], ["Pd", "4c", 0.3775, 0.25, 0.9532]], "relaxed_in": "r²SCAN", "starting_structure": "a calculated one from the Materials Project"}, "values": {"has_imaginary_modes": false, "highest_frequency_cm-1": 209, "optical_frequencies_at_gamma_cm-1": [35, 43, 53, 57, 69, 71, 75, 77, 78, 80, 86, 94, 95, 95, 100, 103, 107, 109, 112, 112, 114, 117, 130, 136, 142, 142, 142, 145, 149, 151, 156, 156, 157, 158, 159, 168, 173, 173, 176, 177, 184, 184, 186, 196, 209], "frequencies_at_zone_boundary_cm-1": {"q = (0, 1/2, 0)": [30, 30, 39, 39, 47, 47, 54, 54, 74, 74, 75, 75, 91, 91, 97, 97, 101, 101, 102, 102, 108, 108, 116, 116, 122, 122, 134, 134, 134, 134, 144, 144, 148, 148, 156, 156, 166, 166, 173, 173, 178, 178, 182, 182, 188, 188, 198, 198], "q = (0, 0, 1/2)": [36, 36, 46, 46, 48, 48, 49, 49, 66, 66, 80, 80, 84, 84, 102, 102, 108, 108, 109, 109, 117, 117, 121, 121, 122, 122, 128, 128, 130, 130, 142, 142, 142, 142, 155, 155, 170, 170, 173, 173, 176, 176, 178, 178, 184, 184, 205, 205], "q = (1/2, 0, 0)": [37, 37, 50, 50, 51, 51, 64, 64, 73, 73, 77, 77, 80, 80, 86, 86, 92, 92, 106, 106, 106, 106, 124, 124, 128, 128, 133, 133, 143, 143, 143, 143, 153, 153, 155, 155, 160, 160, 171, 171, 176, 176, 177, 177, 190, 190, 198, 198], "q = (1/2, 1/2, 0)": [38, 38, 38, 38, 58, 58, 58, 58, 75, 75, 75, 75, 85, 85, 85, 85, 107, 107, 107, 107, 121, 121, 121, 121, 130, 130, 130, 130, 135, 135, 135, 135, 146, 146, 146, 146, 171, 171, 171, 171, 182, 182, 182, 182, 190, 190, 190, 190], "q = (1/2, 1/2, 1/2)": [41, 41, 41, 41, 51, 51, 51, 51, 81, 81, 81, 81, 94, 94, 94, 94, 104, 104, 104, 104, 114, 114, 114, 114, 127, 127, 127, 127, 140, 140, 140, 140, 150, 150, 150, 150, 171, 171, 171, 171, 178, 178, 178, 178, 192, 192, 192, 192], "q = (0, 1/2, 1/2)": [42, 42, 43, 43, 50, 50, 53, 53, 70, 70, 76, 76, 94, 94, 100, 100, 105, 105, 106, 106, 119, 119, 121, 121, 125, 125, 130, 130, 134, 134, 137, 137, 141, 141, 149, 149, 167, 167, 168, 168, 177, 177, 183, 183, 189, 189, 203, 203], "q = (1/2, 0, 1/2)": [42, 42, 44, 44, 47, 47, 51, 51, 75, 75, 79, 79, 83, 83, 94, 94, 104, 104, 104, 104, 106, 106, 123, 123, 125, 125, 134, 134, 141, 141, 142, 142, 154, 154, 159, 159, 166, 166, 169, 169, 176, 176, 176, 176, 186, 186, 200, 200]}, "dispersion_cm-1": {"(ζ, 0, 0)": {"ζ = 0": [0, 0, 0, 35, 43, 53, 57, 69, 71, 75, 77, 78, 81, 86, 94, 95, 95, 100, 103, 107, 109, 112, 112, 114, 117, 131, 136, 141, 142, 142, 145, 149, 151, 156, 156, 157, 158, 159, 168, 173, 173, 176, 177, 184, 184, 186, 196, 209], "ζ = 1/4*": [26, 27, 36, 44, 45, 54, 59, 67, 71, 71, 75, 77, 83, 88, 89, 90, 93, 98, 101, 105, 107, 109, 119, 121, 122, 133, 133, 135, 143, 145, 145, 149, 151, 154, 155, 156, 159, 161, 165, 172, 175, 178, 178, 182, 185, 188, 193, 207], "ζ = 1/2": [37, 37, 50, 50, 51, 51, 64, 64, 73, 73, 77, 77, 80, 80, 86, 86, 92, 92, 106, 106, 106, 106, 124, 124, 128, 128, 133, 133, 143, 143, 143, 143, 153, 153, 155, 155, 160, 160, 171, 171, 176, 176, 177, 177, 190, 190, 198, 198]}, "(0, ζ, 0)": {"ζ = 0": [0, 0, 0, 35, 43, 53, 57, 69, 71, 75, 77, 78, 81, 86, 94, 95, 95, 100, 103, 107, 109, 112, 112, 114, 117, 131, 136, 141, 142, 142, 145, 149, 151, 156, 156, 157, 158, 159, 168, 173, 173, 176, 177, 184, 184, 186, 196, 209], "ζ = 1/4*": [15, 22, 28, 37, 46, 54, 54, 60, 73, 75, 76, 81, 82, 85, 93, 96, 99, 100, 105, 107, 110, 113, 113, 114, 116, 124, 135, 139, 140, 141, 143, 145, 152, 153, 153, 159, 161, 163, 163, 174, 178, 179, 181, 182, 185, 187, 194, 206], "ζ = 1/2": [30, 30, 39, 39, 47, 47, 54, 54, 74, 74, 75, 75, 91, 91, 97, 97, 101, 101, 102, 102, 108, 108, 116, 116, 122, 122, 134, 134, 134, 134, 144, 144, 148, 148, 156, 156, 166, 166, 173, 173, 178, 178, 182, 182, 188, 188, 198, 198]}, "(0, 0, ζ)": {"ζ = 0": [0, 0, 0, 35, 43, 53, 57, 69, 71, 75, 77, 78, 81, 86, 94, 95, 95, 100, 103, 107, 109, 112, 112, 114, 117, 131, 136, 141, 142, 142, 145, 149, 151, 156, 156, 157, 158, 159, 168, 173, 173, 176, 177, 184, 184, 186, 196, 209], "ζ = 1/4*": [21, 31, 39, 41, 43, 48, 52, 65, 67, 72, 75, 79, 82, 90, 95, 96, 101, 105, 105, 110, 111, 114, 114, 115, 119, 127, 130, 137, 138, 140, 143, 145, 148, 153, 153, 159, 160, 164, 169, 171, 175, 177, 178, 180, 180, 194, 203, 203], "ζ = 1/2": [36, 36, 46, 46, 48, 48, 49, 49, 66, 66, 80, 80, 84, 84, 102, 102, 108, 108, 109, 109, 117, 117, 121, 121, 122, 122, 128, 128, 130, 130, 142, 142, 142, 142, 155, 155, 170, 170, 173, 173, 176, 176, 178, 178, 184, 184, 205, 205]}}, "density_of_states": {"bin_width_cm-1": 20, "percent_of_modes": [0, 4, 11, 8, 11, 14, 14, 13, 13, 10, 2]}, "mean_frequency_cm-1": 120, "mean_frequency_by_element_cm-1": {"Ca": 136, "Pd": 71}, "debye_temperature_of_the_mean_frequency_K": 230, "widest_gap_cm-1": 0, "zero_point_energy_meV_per_atom": 22.3, "vibrational_free_energy_meV_per_atom": {"50 K": 21, "100 K": 15, "200 K": -11, "298 K": -49, "600 K": -209, "1000 K": -481}, "vibrational_entropy_J_per_K_mol_atoms": {"50 K": 6.5, "100 K": 17.1, "200 K": 32.1, "298 K": 41.6, "600 K": 58.7, "1000 K": 71.4}, "isochoric_heat_capacity_J_per_K_mol_atoms": {"50 K": 11.0, "100 K": 19.3, "200 K": 23.3, "298 K": 24.2, "600 K": 24.7, "1000 K": 24.9}, "isochoric_specific_heat_at_298_K_J_per_g_K": 0.426, "mean_on_site_force_constant_N_per_m": {"Ca": 47, "Pd": 39}, "rms_displacement_along_one_axis_at_298_K_Å": {"Ca": 0.133, "Pd": 0.153}, "rms_displacement_along_one_axis_at_0_K_Å": {"Ca": 0.06, "Pd": 0.052}, "rms_displacement_by_axis_at_298_K_Å": {"Ca": {"a": 0.13, "b": 0.133, "c": 0.134}, "Pd": {"a": 0.115, "b": 0.184, "c": 0.152}}}, "ground_state": {"method": "r²SCAN", "program": "dft", "energy_above_hull_meV_per_atom": 0, "magnetic_order": "none"}, "notes_on_the_results": {"notes": ["The zone's boundary is listed only where a wave doubles the cell. The softest mode there has 59% of its kinetic energy on Pd and 41% on Ca, and moves the atoms mostly along c. Pd moves furthest.", "The spectrum has no gap wider than 6 cm⁻¹."]}, "run_times": {"this_property": ["r²SCAN single point, 67 runs: from 25 s (16 atoms, 192 k-points) to 11 min (32 atoms, 256 k-points) on 16 vCPUs, summing to 2.7 h.", "phonopy, phonon spectrum and thermal properties from given force constants (16 atoms): 1 s on 4 vCPUs (Intel Xeon).", "phonopy, phonon density of states from given force constants (16 atoms): 1 s on 4 vCPUs (Intel Xeon).", "phonopy, phonon dispersion from given force constants (16 atoms): 1 s on 4 vCPUs (Intel Xeon).", "Together these used 43 vCPU-hours."]}}